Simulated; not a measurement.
{"formula": "C18H20O2", "space_group": "P-1", "property": "refractive index and optical absorption", "method": {"name": "r²SCAN+rVV10 by independent particles, moved to HSE06's gap, without excitons, local fields, phonons or spin–orbit coupling", "program": "dft", "known_error": "In our tests on three crystals of molecules or rare-gas atoms the refractive index was 6 to 9% too high, partly because their relaxed cells are denser than the measured ones."}, "notes": ["Local fields, which are strong in a molecule or a molecular ion, would lower the index most along its bonds, and can halve the birefringence, though they hardly changed a carbonate's.", "The onsets rest on HSE06's gap, which is too narrow in such crystals, and leave out excitons, which lower a real edge and so take back much of that error, or reverse it. In our two tests, that gap lay 0.3 and 0.4 eV above the measured edge of absorption.", "Coordinates of k are in the reciprocal axes of the conventional cell.", "The remaining notes are on the crystal's structure and ground state.", "In a crystal of molecules, the gap in r²SCAN+rVV10 was typically 35 to 45% narrower than by G₀W₀ in our tests."], "structure": {"cell": {"a": 6.122, "b": 10.753, "c": 11.197, "alpha": 101.13, "beta": 104.16, "gamma": 103.27}, "sites": [["C", "2i", 0.0374, 0.234, 0.0777], ["C", "2i", 0.0506, 0.3791, 0.6078], ["C", "2i", 0.065, 0.3248, 0.9898], ["C", "2i", 0.0703, 0.9454, 0.7683], ["C", "2i", 0.0882, 0.4396, 0.3136], ["C", "2i", 0.1127, 0.0347, 0.6957], ["C", "2i", 0.1287, 0.5607, 0.3992], ["C", "2i", 0.1275, 0.6233, 0.7814], ["C", "2i", 0.1568, 0.712, 0.1234], ["C", "2i", 0.1711, 0.761, 0.8694], ["C", "2i", 0.209, 0.8609, 0.7903], ["C", "2i", 0.2674, 0.4395, 0.7002], ["C", "2i", 0.2987, 0.0426, 0.6436], ["C", "2i", 0.3032, 0.5598, 0.7859], ["C", "2i", 0.3714, 0.7114, 0.0777], ["C", "2i", 0.3925, 0.7994, 0.9867], ["C", "2i", 0.3928, 0.8693, 0.7354], ["C", "2i", 0.4395, 0.9585, 0.6638], ["H", "2i", 0.0068, 0.1318, 0.0235], ["H", "2i", 0.0018, 0.0992, 0.6797], ["H", "2i", 0.0754, 0.0569, 0.1925], ["H", "2i", 0.1286, 0.7728, 0.5384], ["H", "2i", 0.1015, 0.4276, 0.044], ["H", "2i", 0.1366, 0.6445, 0.184], ["H", "2i", 0.1833, 0.8117, 0.1823], ["H", "2i", 0.2001, 0.2584, 0.1561], ["H", "2i", 0.2161, 0.3196, 0.9555], ["H", "2i", 0.2288, 0.393, 0.3231], ["H", "2i", 0.2279, 0.1726, 0.5563], ["H", "2i", 0.2975, 0.6075, 0.4723], ["H", "2i", 0.3577, 0.6095, 0.0306], ["H", "2i", 0.4073, 0.3927, 0.7047], ["H", "2i", 0.4171, 0.9017, 0.0383], ["H", "2i", 0.4204, 0.0383, 0.3799], ["H", "2i", 0.4735, 0.6037, 0.8574], ["H", "2i", 0.4501, 0.1982, 0.0434], ["H", "2i", 0.5013, 0.803, 0.7477], ["H", "2i", 0.4683, 0.2535, 0.8413], ["O", "2i", 0.0249, 0.261, 0.526], ["O", "2i", 0.3519, 0.1292, 0.5748]], "relaxed_in": "r²SCAN+rVV10", "starting_structure": "a measured one from the Crystallography Open Database"}, "values": {"refractive_index_at_long_wavelengths": 1.75, "electronic_permittivity": 3.06, "refractive_index_at_589_nm": 1.79, "refractive_index_at_589_nm_by_polarisation": {"perpendicular to the ab plane": 1.73, "at 42° from a": 1.76, "at 29° from b": 1.88}, "birefringence_at_long_wavelengths": 0.13, "birefringence_at_589_nm": 0.148, "abbe_number": 26, "onset_of_direct_absorption_at_1_per_μm_eV": 4.64, "onset_above_band_gap_eV": 0.06, "onset_of_direct_absorption_at_10_per_μm_eV": 4.73, "direct_absorption_at_589_nm_per_μm": 0, "efficiency_of_an_ideal_solar_cell_0.5_μm_thick_by_direct_absorption_percent": 0.0}, "ground_state": {"method": "r²SCAN+rVV10", "program": "dft", "energy_above_hull_meV_per_atom": 132, "magnetic_order": "none"}, "notes_on_the_results": {"notes": ["Every transition is moved up by 0.81 eV, which makes the least direct gap 4.64 eV, as in HSE06. The band gap in HSE06 is 4.58 eV, and without phonons nothing is absorbed between the two.", "The transition across r²SCAN+rVV10's least direct gap, at a point near k = (0.14, 0.3, 0.07), is weak: its Kane energy 2|p|²/m is 0.06 eV, as a mean over polarisations. The first transition at that point whose mean Kane energy is 1 eV or more lies 0.56 eV higher. But absorption is strong just above that gap, so the transition across the least direct gap doesn't describe the edge.", "Some polarisation reaches 1 per μm at 4.64 eV, and at 4.77 eV all of them do, a spread of 0.13 eV. The first polarisation lies at 39° from a and the last at 49° from b, 89° apart.", "Up to 12 eV, the mean ε₂, smoothed by 0.1 eV, has peaks of 3.3 at 5.2 eV, 4.2 at 6.1 eV and 1.8 at 6.9 eV."]}, "run_times": {"this_property": ["HSE06 single point with band energies (80 atoms, 12 k-points, bands at 9 k-points): 24 s on 32 vCPUs (AMD EPYC).", "r²SCAN+rVV10 single point with independent-particle optics (80 atoms, 36 k-points, 18-point k-mesh for the optics, 279 bands, k·p interpolation between the k-points): 93 s on 16 vCPUs (Intel Xeon).", "r²SCAN+rVV10 single point with independent-particle optics (80 atoms, 36 k-points, 1 k-point for the optics, 114 empty bands): 67 s on 16 vCPUs (Intel Xeon).", "Together these used 55 vCPU-minutes."]}}